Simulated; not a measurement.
{"formula": "CeMgPdGe2", "space_group": "I-4m2", "property": "magnetic ground state among collinear orders", "method": {"name": "r²SCAN", "program": "dft", "known_error": "On compounds of Ce, Yb and the actinides in our tests, it told rightly whether a magnet has a net moment or is an antiferromagnet in 29 of 41, and gave moments to 30 of 43 that have no magnetic order. Its competing phases and elements may have used any of our builds. Put on one zero, their energies agreed within 0.13 meV per atom in nine of ten, but about one magnetic run in fifty ended in another state."}, "notes": ["The moments are spins alone, and a site's is that within a sphere whose radius is about 0.4 of its atom's shortest bond.", "r²SCAN leaves the 4f electron of trivalent Ce at the Fermi level, which can make an insulator a metal. A partly filled 4f shell has several states in r²SCAN, and a calculation can end in one that is up to 0.1 eV per atom above the lowest.", "r²SCAN can give a metal moments that are too large, or that the real one lacks, and can choose the wrong order.", "The moment on Ce is the spin alone, without the orbital moment, which opposes the spin and is usually larger."], "caution": "Some of these results are doubtful; see the notes after them.", "values": {"magnetic_order": "antiferromagnetic", "kind_of_order_is_decided_in_this_method": false, "net_moment_μB_per_formula_unit": 0.0, "site_moments_μB": {"Ce": [0.93, -0.93]}, "list_of_orders": [{"order": "the ground state's order (spins opposed in half of the Ce–Ce pairs at 4.20 Å and half at 6.34 Å)", "energy_meV_per_magnetic_atom": -4.0}, {"order": "spins opposed in all of the Ce–Ce pairs at 4.20 Å and half at 6.34 Å", "energy_meV_per_magnetic_atom": -3.3}, {"order": "parallel spins", "energy_meV_per_magnetic_atom": 0}, {"order": "spins opposed in none of the Ce–Ce pairs at 4.20 Å and all at 6.34 Å", "energy_meV_per_magnetic_atom": 2.5}]}, "structure": {"cell": {"a": 4.2, "c": 11.203}, "sites": [["Ce", "2a", 0, 0, 0], ["Mg", "2c", 0, 0.5, 0.25], ["Pd", "2d", 0, 0.5, 0.75], ["Ge", "4e", 0, 0, 0.3897]], "relaxed_in": "r²SCAN", "starting_structure": "a calculated one from the Alexandria database"}, "ground_state": {"method": "r²SCAN", "program": "dft", "energy_above_hull_meV_per_atom": 0}, "notes_on_the_results": {"notes": ["By their coarse meshes of k-points, the list's energies can be several meV off.", "The magnetic order is undecided, since the lowest states are too close to rank with confidence. One of them has a net moment of 0.9 μB per formula unit, and the values are for another. Spins are opposed in half of the Ce–Ce pairs at 4.20 Å and in all at 5.94 Å. The spins form alternating (101) layers, 3.9 Å apart.", "This is the lowest state found from five collinear starts. The list's distances and energies, per Ce, are from rougher runs with fewer k-points, on the structure relaxed from parallel spins. With the full k-points, and relaxed only where that promised a gain, this state lies 3.3 meV per Ce below parallel spins. Relaxing this order promised next to no gain, so its structure is the one to which the parallel start relaxed. The list leaves out the state without moments, which lies at +289."]}}